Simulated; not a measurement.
{"formula": "LaAl3", "space_group": "P6_3/mmc", "property": "plasma frequency and Fermi velocity", "method": {"name": "r²SCAN", "program": "The DFT code and BoltzTraP2 26.3.1", "known_error": "In our tests on 28 metals, its plasma frequencies missed the measured ones by 13% in the median and were mostly too high, most of all in the magnets Fe and FeSn, at 1.7 and 2.6 times the measured."}, "notes": ["BoltzTraP2 interpolated the bands from 1575 irreducible k-points. The sums over the Fermi surface are at 300 K, without spin–orbit coupling. The plasma frequency is Drude's, unscreened. All electrons are taken to have one mean free path λ, which isn't calculated. Correlations that make electrons heavier are left out."], "caution": "Some of these results are doubtful; see the notes after them.", "values": {"plasma_frequency_eV": 3.47, "rms_fermi_velocity_1e5_m_per_s": 5.34, "resistivity_times_mean_free_path_1e-16_ohm_m2": 23.7, "lowest_plasma_frequency_eV": 2.7, "highest_plasma_frequency_eV": 4.64, "resistivity_times_mean_free_path_along_best_axis_1e-16_ohm_m2": 13.5, "resistivity_times_mean_free_path_along_worst_axis_1e-16_ohm_m2": 37.7}, "structure": {"cell": {"a": 6.73, "c": 4.57}, "sites": [["La", "2c", "1/3", "2/3", 0.25], ["Al", "6h", 0.8638, 0.7276, 0.25]], "relaxed_in": "r²SCAN", "starting_structure": "a calculated one from the Materials Project"}, "ground_state": {"method": "r²SCAN", "program": "dft", "energy_above_hull_meV_per_atom": 0, "magnetic_order": "none"}, "notes_on_the_results": {"notes": ["The plasma frequency is 2.70 eV in the ab plane and 4.64 along c, with a root mean square of 3.47.", "The resistivity times λ is 37.7 × 10⁻¹⁶ Ω m² in the ab plane and 13.5 along c, with a harmonic mean of 23.7.", "A check of the slopes at some points suggests that the interpolation makes the plasma frequency about 4% too low.", "The remaining notes are on the crystal's structure and ground state.", "Learned potentials relaxed some other structures of this formula and put them higher, and DFT didn't calculate them, so one may still be lower."]}, "run_times": {"this_property": ["r²SCAN single point with band energies, 2 runs (8 atoms, 324 k-points): 6 s (bands at 48 k-points) and 8 s (bands at 112 k-points) on 4 vCPUs (AMD EPYC).", "r²SCAN single point with band energies, 7 runs (8 atoms, 324 k-points): from 4 s (bands at 320 k-points) to 32 s (bands at 1,575 k-points) on 16 vCPUs, summing to 98 s.", "BoltzTraP2, band interpolation and Boltzmann transport, 5 runs (8 atoms): from 3 s (4 bands, 48 irreducible k-points) to 18 s (5 bands, 1,575 irreducible k-points) on 4 vCPUs (AMD EPYC), summing to 36 s.", "Together these used 29 vCPU-minutes."]}}